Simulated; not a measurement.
{"formula": "SnNb2O6", "space_group": "C2/c", "property": "dielectric response", "method": {"name": "r²SCAN perturbation theory, at 0 K", "program": "dft", "known_error": "In our tests against measurements, in r²SCAN, electronic permittivities over 5, in transition metals' compounds, were typically 16% too high (12 crystals), and static ones over 40 were from 6 to 130% too high, the largest worst (8, mostly measured at room temperature)."}, "notes": ["The indices and the reflectance, at normal incidence, hold well below the gap and above the vibrations, and the polarisability is by Clausius and Mossotti's relation. A single permittivity is a mean over directions, and the single index and the reflectance follow from the mean electronic permittivity. The principal indices are listed lowest first, and the birefringence is their spread.", "Tensors have x along a and y in the plane of a and b, and a Born tensor is that of the atom at its site's listed position, with a row for each direction of the field. An element's sites are numbered in the structure's order.", "The listed frequencies are harmonic, at Γ and transverse, with each degenerate set given once. Stability away from Γ wasn't calculated.", "The values leave out spin–orbit coupling.", "The remaining notes are on the crystal's structure and ground state.", "The gap in r²SCAN is typically 20 to 30% too narrow, by our tests."], "structure": {"cell": {"a": 17.168, "b": 4.892, "c": 5.586, "beta": 91.39}, "sites": [["Sn", "4e", 0, 0.2273, 0.25], ["Nb", "8f", 0.1699, 0.2407, 0.6749], ["O", "8f", 0.0729, 0.0804, 0.5929], ["O", "8f", 0.1435, 0.4602, 0.9269], ["O", "8f", 0.2191, 0.0609, 0.3508]], "relaxed_in": "r²SCAN", "starting_structure": "a measured one from the Crystallography Open Database"}, "values": {"static_permittivity": 106, "electronic_permittivity": 6.22, "ionic_permittivity": 99.8, "refractive_index": 2.49, "principal_refractive_indices": [2.364, 2.458, 2.653], "birefringence": 0.29, "reflectance_below_the_gap": 0.183, "electronic_polarisability_Å3_per_formula_unit": 17.8, "static_permittivity_tensor": [[143, 0, 119], [0, 40.6, 0], [119, 0, 135]], "electronic_permittivity_tensor": [[6.39, 0, 0.72], [0, 6.04, 0], [0.72, 0, 6.24]], "born_charges_e": [{"site": "Sn", "mean": 3.53, "tensor": [[4.01, 0, 0.5], [0, 3.2, 0], [0.43, 0, 3.39]]}, {"site": "Nb", "mean": 7.33, "tensor": [[6.91, 0.02, 0.93], [-0.3, 7.7, 0.32], [0.98, -0.36, 7.38]]}, {"site": "O1", "mean": -2.97, "tensor": [[-4.13, -1.45, -0.9], [-1.54, -2.45, 0.19], [-1.03, 0.6, -2.33]]}, {"site": "O2", "mean": -2.96, "tensor": [[-1.5, 0.12, 0.03], [0.39, -3.44, -2.24], [0.32, -2.47, -3.96]]}, {"site": "O3", "mean": -3.16, "tensor": [[-3.29, -1.62, -0.31], [-1.12, -3.41, -1.58], [-0.47, -1.46, -2.79]]}], "infrared_active_frequencies_cm-1": [49, 88, 119, 175, 191, 199, 214, 259, 270, 272, 300, 313, 314, 346, 398, 437, 439, 444, 461, 499, 611, 674, 722, 861], "permittivity_that_each_adds": [61.1, 16.7, 0.04, 0.05, 0.1, 8.13, 1.45, 4.43, 1.32, 0.65, 0.02, 0.0, 0.1, 0.71, 0.01, 0.69, 0.37, 0.02, 0.93, 1.97, 0.26, 0.65, 0.02, 0.07], "other_optical_frequencies_cm-1": [79, 101, 102, 132, 138, 161, 184, 203, 218, 222, 246, 252, 268, 302, 333, 352, 370, 376, 417, 421, 450, 549, 565, 606, 670, 782, 894], "highest_polar_longitudinal_frequency_cm-1": 902}, "ground_state": {"method": "r²SCAN", "program": "dft", "energy_above_hull_meV_per_atom": 0, "magnetic_order": "none"}, "notes_on_the_results": {"notes": ["Of the 99.8 that the ions add to the mean permittivity, 61.1 comes from the vibration at 49 cm⁻¹ (kinetic energy 64% Sn and 27% O), 16.7 from that at 88 cm⁻¹ (49% Sn, 32% O and 19% Nb) and 8.13 from that at 199 cm⁻¹ (75% O and 25% Nb). The polar vibrations' mean frequency, weighted by what each adds and taken over inverse squares, is 60 cm⁻¹.", "The lowest optical vibration's kinetic energy is 64% Sn and 27% O, and the highest one's 98% O.", "The structure's symmetry forbids piezoelectricity."]}, "run_times": {"this_property": ["r²SCAN DFPT Γ-point phonons, permittivity and Born charges with their ground state (18 atoms, 72 k-points, 576-point k-mesh for the field's response in a reduced basis): 12 min on 16 vCPUs (AMD EPYC).", "r²SCAN DFPT Γ-point phonons with their ground state (18 atoms, 270 k-points): 54 min on 16 vCPUs (AMD EPYC).", "Together these used 18 vCPU-hours."]}}